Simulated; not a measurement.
{"formula": "RhTi3Te6", "space_group": "R-3", "property": "optical response and colour of a metal", "method": {"name": "r²SCAN", "program": "dft", "known_error": "In our tests on 21 metals, its reflectance near 633 nm missed the measured one by 4 percentage points in the median, but by 19 to 28 in copper, TiN and AuAl₂, and in an earlier test by 38 in VN."}, "notes": ["The spectrum is that of independent particles, without local fields or spin–orbit coupling. The free electrons' damping isn't calculated, but taken as 0.1 eV. The transitions between bands are smeared by 0.1 eV, and their lifetimes, which would smooth peaks and dips, are left out.", "A reflectance is a flat surface's at normal incidence, and the colour is that of its mirror reflection in daylight. They and ε are means over polarisations. The film is free-standing and has that mean ε, and the sunlight is AM1.5G. The sphere is far smaller than the wavelength, and a value for a range is a mean over photon energy. The dip is the lowest clear local minimum from 390 to 750 nm, and its place is only rough.", "The lowest plasmon is taken as the first energy at which ε₁ rises through zero with an ε₂ under 2, or under 5 if that zero is sharp. The strongest peak of energy loss can lie far higher. Over 8 eV ε₁ often grazes zero, so the plasmon can be many eV wide, and another zero could have counted. Its energy hasn't been tested against measurement."], "values": {"unscreened_plasma_energy_of_free_electrons_eV": 2.36, "least_unscreened_plasma_energy_over_polarisations_eV": 2.22, "polarisation_of_plasmon_and_onset": "none, as they are those of the mean ε", "lowest_plasmon_eV": 18.18, "interband_onset_eV": null, "reflectance_percent": {"450 nm": 40, "550 nm": 42, "633 nm": 44, "650 nm": 44}, "permittivity_at_633_nm": {"ε1": 3.4, "ε2": 14}, "dip_in_reflectance": {"wavelength_nm": 440, "reflectance_percent": 40}, "interband_ε2": {"0.5 eV": 56, "0.75 eV": 38, "1 eV": 19, "1.25 eV": 17, "1.5 eV": 19, "2 eV": 14, "3 eV": 13, "5 eV": 7.6}, "colour_CIELAB": {"L*": 71, "a*": 3, "b*": 2, "C*": 3}, "sunlight_absorbed_by_an_opaque_piece_percent": 52, "daylight_through_a_10_nm_film_percent": 34, "width_of_hyperbolic_range_eV": 0.0, "absorption_of_a_small_sphere_in_water_um2_per_um3": {"400 to 700 nm": 16, "700 to 1350 nm": 7.1}, "mean_interband_ε2_from_800_to_2500_nm": 28}, "structure": {"cell": {"a": 6.648, "c": 19.169}, "sites": [["Rh", "3a", 0, 0, 0], ["Ti", "3b", 0, 0, 0.5], ["Ti", "6c", 0, 0, 0.1654], ["Te", "18f", 0.0002, 0.3387, 0.9206]], "relaxed_in": "r²SCAN", "starting_structure": "a calculated one from the Open Quantum Materials Database"}, "ground_state": {"method": "r²SCAN", "program": "dft", "energy_above_hull_meV_per_atom": 37, "magnetic_order": "none"}, "notes_on_the_results": {"notes": ["The free electrons' plasma energy is 2.36 eV (2.4 across c and 2.2 along c). The mean ε₁ first rises through zero at 0.32 eV, but with an ε₂ of 79 that is too damped to count as a plasmon. The lowest zero that is sharp, or has little loss, is the plasmon at 18.18 eV.", "The mean ε₂ of the transitions between bands is already over 1 at 0.3 eV, the lowest energy that is looked at, so no onset is given. A clear window, in which it stays under 1 just above the plasmon, is looked for only where the plasmon lies under 5 eV.", "At 633 nm, depending on the polarisation, it reflects 46% across c and 40% along c, a contrast of 6 points.", "The absorption of a small sphere of it in water has no strong, clear peak between 0.5 and 5 eV, but rises to 55 μm² per μm³ by 5 eV. The sphere's plasmon needs ε₁ near −3.5 and a small ε₂.", "From 7.02 eV to 8 eV, the highest that is looked at, ε₁ is negative for one polarisation and positive for another, and that is the widest of several such stretches. But to count as hyperbolic it has to be larger in size than ε₂ in both, and no such range is 0.05 eV wide. Within that stretch it comes nearest at 7.91 eV, where ε is 0.68 + 6.9i across c and −0.50 + 5.2i along c."]}, "run_times": {"this_property": ["r²SCAN single point with independent-particle optics (10 atoms, 320 k-points, 164 bands, k·p interpolation between the k-points): 1.9 min on 4 vCPUs (AMD EPYC)."]}}